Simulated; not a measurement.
{"formula": "Zr2Co3Pt3", "space_group": "Pmmm", "property": "Bader charges", "method": {"name": "r²SCAN, with Bader's analysis of the density", "program": "our DFT code", "known_error": "In our tests on over 100 crystals, our DFT code's and VASP's mean charges of an element differed by 0.01 e in the median, and by about 0.3 e at most, in perchlorates, where our DFT code's match a calculation with all the electrons."}, "notes": ["Sites are numbered by element in the order of the structure's list, and are given only where an element's atoms differ by 0.05 e or more.", "A Bader charge is not an oxidation state: in a salt it's usually smaller, and in an alloy it also counts how the atoms share the space.", "Our own script averages the atoms' charges, and gives any maximum of the density on a bond between two like atoms of a non-metal or metalloid to those atoms.", "Electrons between the atoms, as in an electride, count as an atom's unless the density has a maximum there.", "The values leave out spin–orbit coupling.", "The remaining notes are on the crystal's structure and ground state.", "r²SCAN puts the magnetic metals Cr, Fe and Co too low in energy beside many of their compounds, so one that has been made can seem unstable, most of all where that element is among its competing phases.", "r²SCAN can give a metal moments that are too large, or that the real one lacks, and can choose the wrong order."], "structure": {"cell": {"a": 3.906, "b": 3.894, "c": 7.74}, "sites": [["Zr", "2q", 0, 0, 0.2394], ["Co", "1b", 0.5, 0, 0], ["Co", "1e", 0, 0.5, 0], ["Co", "1g", 0, 0.5, 0.5], ["Pt", "1d", 0.5, 0, 0.5], ["Pt", "2t", 0.5, 0.5, 0.2427]], "relaxed_in": "r²SCAN", "starting_structure": "a guess, made by putting other elements into a known structure and scaling its cell"}, "values": {"mean_charges_e": {"Zr": 1.75, "Co": -0.08, "Pt": -1.08}, "charges_of_unlike_sites_e": {"Co1": -0.18, "Co2": -0.21, "Co3": 0.14, "Pt1": -0.95, "Pt2": -1.15}, "mean_basin_volumes_Å3": {"Zr": 11.7, "Co": 12.3, "Pt": 19.1}}, "ground_state": {"method": "r²SCAN", "program": "our DFT code", "energy_above_hull_meV_per_atom": 99, "magnetic_order": "ferromagnetic"}, "run_times": {"this_property": ["Our DFT code, r²SCAN single point with Bader charges (8 atoms, 800 k-points, spin-polarised): 60 s on 16 vCPUs (AMD EPYC)."]}}